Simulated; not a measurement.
{"title": "As₄(g) → As₄*, on Si(001)-2×1, with its top layer of Ge", "sort": "adsorption of a growth species", "process": "epitaxy on Si from the vapour, or its doping, pretreatment or contamination", "equation": "As₄(g) → As₄*", "surface": "Si(001)-2×1, with its top layer of Ge: rows of dimers, eight to a cell. It is clean. In the equation, * marks a group on the surface.", "molecules": ["tetraarsenic"], "series": [{"series": "adsorption of a growth species, as the reaction changes (crystal: Si; face: (001)-2×1; cover: none; top layers: with its top layer of Ge)", "what_changes": "the reaction", "here": "As₄(g) → As₄*"}, {"series": "adsorption of a growth species, as the top layers change (reaction: As₄(g) → As₄*; crystal: Si; face: (001)-2×1; cover: none)", "what_changes": "the top layers", "here": "with its top layer of Ge"}], "method": {"slab": "The slab has 7 atomic layers, and was built at the bulk's r²SCAN+rVV10 lattice constants. Its lowest two layers are held, as is the underside's ending of H. The top's reconstruction and cover were chosen, and weren't tested against others. For this record DFT relaxed all but the 64 held atoms of the slab's 144 (Ge₁₆Si₉₆H₃₂), in a periodic cell of 15.37 by 15.37 Å at 90° (2.36 nm²) that is 25 Å high.", "dft": "Plane-wave PAW DFT in our DFT code, with a cutoff of 510 eV (around which the plane waves fade out), the single k-point (0.25, 0.25), Gaussian smearing of 0.02 eV and a dipole correction. Each gas is one molecule in a box, at the same cutoff. Structures were converged on r²SCAN+rVV10's own forces, to 0.03 eV/Å unless a doubt says otherwise, by our optimiser, in which a learned potential only chooses the next point. Each energy is then a single point with a search for lower electronic states, magnetic ones included. The values in HSE06-D3(BJ), rev-vdW-DF2 and RPBE are such single points on r²SCAN+rVV10's structures, and not those methods' own minima or saddles. RPBE has no dispersion term, so can put a state that dispersion binds, as it does a large adsorbed molecule, far too high.", "search": "Where a state's sites or forms were searched, that was done with the potential PET-MAD (PET-MAD-S 1.6, learned from r²SCAN without spin), with D3(BJ) added. DFT relaxed the lowest few, and its lowest is given, passing over any that were seen to have split or swapped atoms. A lower form may exist."}, "known_errors": ["This sort of step hasn't been checked against measurements. Where 17 of our saddles' energies from the gas were set against experiments, mostly for small molecules on silicon and metals, r²SCAN+rVV10 was off by 0.38 eV on average (70% of their mean size), and too low in 16. On the same structures the error was 0.30 eV (55%) in rev-vdW-DF2, 0.28 eV (51%) in RPBE.", "On our structures, mostly of non-metals, VASP's single points repeated 133 of r²SCAN+rVV10's barriers to 0.008 eV on average (1% of their mean size), and 159 reaction energies to 0.012 eV (1%). A finer k-mesh moved such values by under 0.01 eV on average (under 1%), and by 0.17 eV at most.", "Energies are electronic ones, extrapolated to no smearing, with no zero-point, thermal or entropy terms and no spin–orbit coupling. They hold for this slab and coverage, and the slab's size wasn't varied for this case."], "values": [{"quantity": "adsorption energy", "definition": "The energy with the molecule in the lowest place that was found, less that of the surface and the molecule apart, so it's negative where it binds. No path from the gas was calculated.", "eV": {"r²SCAN+rVV10": -1.36, "HSE06-D3(BJ)": -1.75, "rev-vdW-DF2": -1.24, "RPBE": -0.2}, "agreement": "The slab's 3 methods with dispersion agree on the sign, and span 0.51 eV, or 38% of r²SCAN+rVV10's value. RPBE, without dispersion, has the same sign as r²SCAN+rVV10."}], "states": {"about": "All of these are r²SCAN+rVV10's, unless a key names another method. An atom's number is its place in the cell, and a bonded neighbour is any atom within about 1.3 times the sum of the covalent radii, which at a saddle can be a mere contact. Bader's charges are left out where their basins were doubtful, and on a slab with covalent bonds between like atoms, where their signs can mislead. Löwdin's are on another scale, and are too positive by the electrons that their orbitals miss, as their mean shows. A slab's gap and edges are those of the whole thin slab at its k-points, surface states and underside included, so they aren't the material's own. Those points omit Γ, so they can overstate even the slab's gap, and serve only to compare states. Where a molecule has no bound empty level, its LUMO is a state of its box. The dipole is the whole cell's, and is positive where its positive end is on top.", "each": [{"state": "the surface", "formula": "Ge₁₆Si₉₆H₃₂", "forms_relaxed_by_dft": 2, "loewdin_charges_e": {"mean of all atoms": 0.04}, "gap_eV": {"r²SCAN+rVV10": 0.88, "HSE06-D3(BJ)": 1.3}, "band_edges_from_the_vacuum_eV": {"r²SCAN+rVV10": {"highest_filled": -5.35, "lowest_empty": -4.47}, "HSE06-D3(BJ)": {"highest_filled": -5.51, "lowest_empty": -4.21}}, "dipole_e_Å": -0.07}, {"state": "As₄ in the gas", "formula": "As₄", "bonded_neighbours_Å": {"As1": "As2 2.42, As4 2.42, As3 2.42", "As2": "As1 2.42, As3 2.42, As4 2.42"}, "loewdin_charges_e": {"As1": 0.07, "As2": 0.07, "mean of all atoms": 0.07}, "homo_lumo_gap_eV": {"r²SCAN+rVV10": 4.6, "HSE06-D3(BJ)": 5.15}}, {"state": "As₄ on the surface", "formula": "Ge₁₆Si₉₆As₄H₃₂", "forms_relaxed_by_dft": 2, "bonded_neighbours_Å": {"As145": "As147 2.45, As148 2.45, As146 2.96, Ge16 2.55", "As146": "As148 2.42, As147 2.42, As145 2.96, Ge13 2.56, Ge16 3.02"}, "loewdin_charges_e": {"As145": 0.08, "As146": 0.15, "mean of all atoms": 0.04}, "gap_eV": {"r²SCAN+rVV10": 0.62, "HSE06-D3(BJ)": 0.93}, "band_edges_from_the_vacuum_eV": {"r²SCAN+rVV10": {"highest_filled": -5.07, "lowest_empty": -4.45}, "HSE06-D3(BJ)": {"highest_filled": -5.16, "lowest_empty": -4.22}}, "dipole_e_Å": 0.1, "positions_Å": "Ge13 16.01 11.53 15.15; Ge16 10.80 11.53 15.00; As145 11.05 11.53 17.55; As146 13.62 11.53 16.08; As147 13.10 10.31 18.11; As148 13.10 12.76 18.11"}]}, "run_times": ["relaxations with the learned potential PET-MAD and D3(BJ) (148 atoms): 584 s on 8 vCPUs (AMD EPYC).", "r²SCAN+rVV10 relaxation in our DFT code, with the learned potential PET-MAD choosing the steps, 4 runs (144 to 148 atoms): 69 to 543 s each on 16 vCPUs (AMD EPYC, Intel Xeon).", "r²SCAN+rVV10 single point in our DFT code, with a search for lower electronic states, 4 runs (144 to 148 atoms): 93 to 277 s each on 16 vCPUs (AMD EPYC, Intel Xeon).", "rev-vdW-DF2 single point in our DFT code, with a search for lower electronic states, 2 runs (144 to 148 atoms): 80 to 129 s each on 16 vCPUs (AMD EPYC, Intel Xeon).", "RPBE single point in our DFT code, with a search for lower electronic states, 2 runs (144 to 148 atoms): 62 to 84 s each on 16 vCPUs (AMD EPYC, Intel Xeon).", "HSE06-D3(BJ) single point in our DFT code, with a search for lower electronic states, 2 runs (144 to 148 atoms): 496 to 2,285 s each on 16 vCPUs (AMD EPYC, Intel Xeon).", "r²SCAN+rVV10 relaxation of a molecule in our DFT code, with the learned potential PET-MAD choosing the steps (4 atoms): 13 s on 8 vCPUs (AMD EPYC).", "r²SCAN+rVV10 single point of a molecule in our DFT code, with a search for lower electronic states (4 atoms): 14 s on 8 vCPUs (AMD EPYC).", "rev-vdW-DF2 single point of a molecule in our DFT code, with a search for lower electronic states (4 atoms): 10 s on 8 vCPUs (AMD EPYC).", "RPBE single point of a molecule in our DFT code, with a search for lower electronic states (4 atoms): 6 s on 8 vCPUs (AMD EPYC).", "HSE06-D3(BJ) single point of a molecule in our DFT code, with a search for lower electronic states (4 atoms): 14 s on 8 vCPUs (AMD EPYC).", "ωB97M-V single point of a molecule in our DFT code, with a search for lower electronic states (4 atoms): 32 s on 8 vCPUs (AMD EPYC)."]}